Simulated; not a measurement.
{"formula": "Cs2KHfOF5", "space_group": "I4mm", "property": "effective masses", "method": {"name": "r²SCAN without spin–orbit coupling or phonons, as the bare bands' conductivity masses, averaged over each edge's carriers at 300 K", "program": "The DFT code and BoltzTraP2 26.3.1", "known_error": "We have no test on bands as narrow as its holes', whose masses depend strongly on the functional, and whose real carriers often hop as small polarons, while in our tests the electrons' masses of 12 semiconductors were 8% off HSE06's."}, "notes": ["A carrier's mass is the harmonic mean over directions.", "The distance to the next band is the least at one k-point, among the states within 0.1 eV of the edge.", "Values are capped at 50 mₑ. A heavier mass is only rough, and the interpolation's noise can make it far too light.", "The remaining notes are on the crystal's structure and ground state.", "The gap of a halide in r²SCAN is typically 25 to 35% too narrow, by our tests."], "structure": {"cell": {"a": 6.53, "c": 9.342}, "sites": [["Cs", "4b", 0, 0.5, 0], ["K", "2a", 0, 0, 0.2427], ["Hf", "2a", 0, 0, 0.7622], ["O", "2a", 0, 0, 0.9621], ["F", "2a", 0, 0, 0.527], ["F", "8c", 0.2205, 0.2205, 0.7379]], "relaxed_in": "r²SCAN", "starting_structure": "a calculated one from the Alexandria database"}, "values": {"electron_mass_mₑ": 0.49, "electron_masses_by_direction_mₑ": {"in the ab plane": 0.53, "along c": 0.43}, "electron_density_of_states_mass_mₑ": 0.49, "effective_density_of_conduction_states_at_300_K_per_cm3": 8.5e+18, "conduction_bottom_at": "Γ", "distance_to_the_next_conduction_band_eV": 0.53, "hole_mass_mₑ": 4.6, "hole_masses_by_direction_mₑ": {"in the ab plane": 3.1, "along c": "over 50"}, "hole_density_of_states_mass_mₑ": 20, "effective_density_of_valence_states_at_300_K_per_cm3": 2.2e+21, "valence_top_at": "Γ", "distance_to_the_next_valence_band_eV": 0.0}, "ground_state": {"method": "r²SCAN", "program": "dft", "energy_above_hull_meV_per_atom": 4, "magnetic_order": "none"}, "notes_on_the_results": {"notes": ["Holes, whose edge lies at Γ: 3.07 mₑ in the ab plane and 260 along c, with a harmonic mean of 4.58. Their density-of-states mass, with all bands and valleys, is 19.7 mₑ. Two bands meet at the edge, to within 5 meV."]}, "run_times": {"this_property": ["r²SCAN single point with band energies, 2 runs (10 atoms, 75 k-points): 9 s (bands at 1 k-point) and 19 s (bands at 40 k-points) on 4 vCPUs (Intel Xeon).", "r²SCAN single point with band energies, 4 runs (10 atoms, 75 k-points): from 9 s (bands at 199 k-points) to 36 s (bands at 320 k-points) on 16 vCPUs, summing to 90 s.", "BoltzTraP2, band interpolation and Boltzmann transport (10 atoms, 4 bands, 439 irreducible k-points): 4 s on 4 vCPUs (AMD EPYC).", "Together these used 26 vCPU-minutes."]}}